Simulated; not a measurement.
{"formula": "YCoO3", "space_group": "Pnma", "property": "point defect", "of": {"defect": "interstitial H"}, "method": {"name": "DD-RSH-CAM supercell at one k-point, with the atoms held where r²SCAN left them after a search in PBEsol, and corrected for its size", "program": "VASP 6.6.1, with our DFT code for the band gap and the permittivities, and pydefect 0.10.1 for the correction"}, "notes": ["Charges from +1 to −1 were calculated, in a supercell of 80 atoms whose images lie 10.3 Å apart. There, at one mean-value k-point, away from Γ, VASP relaxed 13 defect structures with PBEsol, and then, with r²SCAN, the best at each charge that the defect held. A relaxation stops, often at its first step in the second functional, once it is predicted to gain under 4 meV more in the first or 8 meV in the second, and that gain is counted. One that runs out of steps may have up to 50 meV left. The size correction (after Kumagai and Oba) uses a static permittivity of 16.7 to 17.5 by axis.", "VASP then ran DD-RSH-CAM on three of the defect's structures and on the perfect cell, with the atoms held. Those are the states that were stable in r²SCAN or might become so, and the hybrid hasn't tested any other charge. The valence-band top is the perfect cell's highest level, moved by r²SCAN's step from its k-point to the true top, and the gap of 4.6 eV is DD-RSH-CAM's by our DFT code. DD-RSH-CAM's share of exact exchange falls from 100% at short range to 12% at long range, which is the inverse of the crystal's electronic permittivity, and is half way between at 0.3 Å. Where a band edge is made of d levels whose shell isn't full, DD-RSH-CAM's gap can be far too wide: by 1 to 3 eV in the monoxides from MnO to NiO (Liu et al., 2020, J. Phys.: Condens. Matter 32, 015502). In our tests it is 0.7 eV too wide in TiO₂, whose shell is empty, and in LiCoO₂, whose cobalt has no moment, it is 6.5 eV where HSE06 gives 4.2.", "The remaining notes are on the crystal's structure and ground state.", "A real form can lie above another if it is made at high pressure or temperature. DFT can also misrank two forms, as r²SCAN puts rutile above anatase, and hcp Co above bcc."], "caution": "Some of these results are doubtful; see the notes after them.", "values": {"stable_charges": null, "transition_levels": null}, "structure": {"cell": {"a": 5.413, "b": 7.358, "c": 5.131}, "sites": [["Y", "4c", 0.0697, 0.25, 0.4816], ["Co", "4a", 0, 0, 0], ["O", "4c", 0.4739, 0.25, 0.5968], ["O", "8d", 0.2, 0.5488, 0.6945]], "relaxed_in": "r²SCAN", "starting_structure": "a calculated one from the Materials Project"}, "ground_state": {"method": "r²SCAN", "program": "our DFT code", "energy_above_hull_meV_per_atom": 14, "magnetic_order": "none"}, "notes_on_the_results": {"notes": ["Its levels in DD-RSH-CAM aren't settled, since not every run finished soundly.", "Counting from the valence-band top, the study from r²SCAN's energies, in HSE06's gap of 3.2 eV, has (+1/0) at 2.34 eV. That puts (+1/0) 0.83 eV below HSE06's conduction-band bottom. Not all of that study's levels are settled.", "These further numbers aren't settled. A state at a charge of −1 isn't counted, since some of the charge is in a band. If it is counted, then by DD-RSH-CAM's own states, at +1 and −1, (+1/−1) lies 0.21 eV below the conduction-band bottom. The energy of so spread an electron depends on the cell. At its one k-point, the perfect crystal's lowest empty level lies 0.01 eV above the conduction-band bottom, and the electron gains up to 0.24 eV by exchange with itself.", "Only its likeliest places were calculated, so a lower one may have been missed. The host's Co may turn high-spin beside a defect, which wasn't sought, so lower states may have been missed.", "The remaining notes are on the crystal's structure and ground state.", "The crystal lies 14 meV per atom above another structure of this formula, one from our own calculations in space group P2_1/m.", "At its size, the gap in r²SCAN is typically 20 to 40% too narrow, by our tests, and can be under half the real one."], "on_the_method": {"known_error": "This sort of defect wasn't checked systematically, but donors' levels deeper than 0.1 eV were 0.4 eV from measured ones on average, and anion vacancies' 0.2 eV."}}, "run_times": {"this_property": ["Our DFT code, r²SCAN DFPT permittivity and Born charges with their ground state (20 atoms, 120 k-points, further k-points of its own for the field's response): 68 s on 16 vCPUs (AMD EPYC).", "Our DFT code, RPA@r²SCAN dielectric matrix at one q-point with its ground state (20 atoms, 4 k-points, 852 empty bands, 150 eV screening cutoff): 19 s on 16 vCPUs (AMD EPYC).", "Our DFT code, DD-RSH-CAM single point (20 atoms, 90 k-points): 92 s on 16 vCPUs (AMD EPYC).", "Our DFT code, DD-RSH-CAM's screened stand-in single point with band energies (20 atoms, 90 k-points, bands at 4 k-points): 3.0 min on 16 vCPUs (AMD EPYC).", "Our DFT code, r²SCAN single point, 2 runs (20 atoms): 9 s (54 k-points) and 15 s (200 k-points) on 4 vCPUs (AMD EPYC).", "Our DFT code, HSE06 single point with band energies (20 atoms, 90 k-points, bands at 4 k-points): 3.4 min on 16 vCPUs (AMD EPYC).", "Our DFT code, r²SCAN single point with band energies (20 atoms, 96 k-points, bands at 4 k-points): 21 s on 4 vCPUs (AMD EPYC).", "Our DFT code, r²SCAN DFPT Γ-point phonons, permittivity and Born charges with their ground state (20 atoms, 120 k-points, further k-points of its own for the field's response): 3.2 min on 16 vCPUs (AMD EPYC).", "pydefect, finite-size charge corrections, 15 runs: 2 to 4 s each on 4 vCPUs, summing to 40 s.", "Its runs, timed or not, include those on the perfect crystal, and the semilocal search for the defect's structures."]}}